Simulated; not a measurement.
{"formula": "CoNi2Pt", "space_group": "Cm", "property": "plasma frequency and Fermi velocity", "method": {"name": "r²SCAN", "program": "The DFT code and BoltzTraP2 26.3.1", "known_error": "In our tests on 28 metals, its plasma frequencies missed the measured ones by 13% in the median and were mostly too high, most of all in the magnets Fe and FeSn, at 1.7 and 2.6 times the measured."}, "notes": ["BoltzTraP2 interpolated the bands from 1132 irreducible k-points. The sums over the Fermi surface are at 300 K, without spin–orbit coupling. The plasma frequency is Drude's, unscreened. All electrons are taken to have one mean free path λ, which isn't calculated. Correlations that make electrons heavier are left out.", "These are the figures of the magnetic order that is given, and can change much with that order.", "The remaining notes are on the crystal's structure and ground state.", "r²SCAN puts the magnetic metals Cr, Fe and Co too low in energy beside many of their compounds, so one that has been made can seem unstable, most of all where that element is among its competing phases.", "r²SCAN can give a metal moments that are too large, or that the real one lacks, and can choose the wrong order."], "caution": "The crystal's structure or ground state is in some doubt; see the notes after the results.", "values": {"plasma_frequency_eV": 5.71, "rms_fermi_velocity_1e5_m_per_s": 3.89, "resistivity_times_mean_free_path_1e-16_ohm_m2": 7.76, "lowest_plasma_frequency_eV": 5.15, "highest_plasma_frequency_eV": 6.4, "resistivity_times_mean_free_path_along_best_axis_1e-16_ohm_m2": 5.9, "resistivity_times_mean_free_path_along_worst_axis_1e-16_ohm_m2": 10.7, "spin_polarisation_of_current_percent": 50}, "structure": {"cell": {"a": 8.457, "b": 2.614, "c": 4.418, "beta": 100.3}, "sites": [["Co", "2a", 0, 0, 0], ["Ni", "2a", 0.2522, 0, 0.7582], ["Ni", "2a", 0.5043, 0, 0.5249], ["Pt", "2a", 0.7519, 0, 0.2604]], "relaxed_in": "r²SCAN", "starting_structure": "a calculated one from the Alexandria database"}, "ground_state": {"method": "r²SCAN", "program": "dft", "energy_above_hull_meV_per_atom": 54, "magnetic_order": "ferromagnetic"}, "notes_on_the_results": {"notes": ["The plasma frequency is 6.40 eV along b, 5.50 along c and 5.15 normal to the bc plane, with a root mean square of 5.71.", "The resistivity times λ is 5.90 × 10⁻¹⁶ Ω m² along b, 8.10 at 5° from c and 10.7 at 5° from the normal to the bc plane, with a harmonic mean of 7.76.", "The mean plasma frequency is 4.95 eV for the majority spin and 2.84 eV for the minority spin, which add in squares. In these sums the two spins have 0.15 and 0.84 states per eV and atom, with root-mean-square velocities of 8.65 and 2.10 × 10⁵ m/s. With one relaxation time, the current's spin polarisation is 50%, in favour of the majority spin.", "The remaining notes are on the crystal's structure and ground state.", "Another structure of this formula, one from Alexandria in space group I-4m2, lies 35 meV per atom below the crystal."]}, "run_times": {"this_property": ["r²SCAN single point with band energies, 4 runs (4 atoms, 5,184 k-points, spin-polarised): from 78 s (bands at 566 k-points) to 1.8 min (bands at 457 k-points) on 16 vCPUs (Intel Xeon), summing to 6.0 min.", "BoltzTraP2, band interpolation and Boltzmann transport, 2 runs (4 atoms, 13 bands): 29 s (1,132 irreducible k-points) and 39 s (457 irreducible k-points) on 4 vCPUs (AMD EPYC).", "Together these used 1.7 vCPU-hours."]}}